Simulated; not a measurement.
{"formula": "Li2MnCrSe4", "space_group": "P2/m", "property": "relaxed structure and formation energy", "method": {"name": "r²SCAN", "program": "dft", "known_error": "On magnetic metals in our tests, it missed measured formation enthalpies by 0.08 eV per atom and volumes by 2% on average. Its competing phases and elements may have used any of our builds. Put on one zero, their energies agreed within 0.13 meV per atom in nine of ten, but about one magnetic run in fifty ended in another state."}, "notes": ["A learned potential took the relaxation's first steps, and DFT finished it. No distortion of lower symmetry was looked for, except any that an order of spins or orbitals brings, so the crystal may be unstable against one.", "The hull is built from a list of measured and predicted phases of these elements, in the same method. Most of those were relaxed by a learned potential and then loosely by DFT, which in a few left the potential's cell as it was.", "In our tests the cohesive energies of 22 transition metals missed by 0.4 eV per atom on average, and a compound carries its elements' errors in proportion.", "The states at the Fermi level are averaged over about 0.1 eV.", "A label such as Li1 counts that element's sites, in the structure's order.", "Our list of phases has no other structure of this formula, so none was compared.", "Without a U, r²SCAN can turn an insulating sulfide or selenide with moments into a metal, as r²SCAN did GaV₄S₈ in our tests, though most such metals had no gap in HSE06 either.", "r²SCAN can give a metal moments that are too large, or that the real one lacks, and can choose the wrong order."], "values": {"formation_energy_eV_per_atom": -1.054, "energy_above_hull_meV_per_atom": 18, "cohesive_energy_eV_per_atom": 3.55, "band_gap_eV": 0.0, "states_at_fermi_level_per_eV_per_atom": 0.25, "unenhanced_sommerfeld_coefficient_mJ_per_K2_per_mol_of_atoms": 0.59, "density_g_per_cm3": 4.83, "volume_Å3_per_atom": 18.78, "magnetic_order": "ferromagnetic", "kind_of_order_is_decided_in_this_method": true, "net_moment_μB_per_formula_unit": 7.0, "dimensions_of_bonding": 3, "is_polar": false, "nearest_neighbours_Å": {"Cr–Se": 2.55, "Mn–Se": 2.59, "Li–Se": 2.73}, "neighbours": {"Li1": "6 Se (4 at 2.76 and 2 at 2.77 Å) [LiSe₆ octahedron, angles 84 to 96°]", "Li2": "6 Se at 2.73 Å [LiSe₆ octahedron, angles 84 to 96°]", "Mn": "6 Se (4 at 2.59 and 2 at 2.60 Å) [MnSe₆ octahedron, angles 87 to 93°]", "Cr": "6 Se (2 at 2.55 and 4 at 2.56 Å) [CrSe₆ octahedron]", "Se1": "1 Cr at 2.55 Å, 2 Mn at 2.59 Å and 3 Li (2 at 2.73 and 1 at 2.77 Å)", "Se2": "2 Cr at 2.56 Å, 1 Mn at 2.60 Å and 3 Li (1 at 2.73 and 2 at 2.76 Å)"}, "shortest_distances_of_other_pairs_Å": {"Li–Li": 3.71, "Mn–Mn": 3.71, "Cr–Cr": 3.71, "Mn–Cr": 3.71, "Li–Mn": 3.81, "Li–Cr": 3.81}, "lowest_mixture_of_other_formulas": [{"formula": "LiCrSe2", "space_group": "P-3m1", "share_of_atoms": 0.5, "formation_energy_eV_per_atom": -1.118, "structure_is_by_analogy": true}, {"formula": "Li2Se", "space_group": "Fm-3m", "share_of_atoms": 0.188, "formation_energy_eV_per_atom": -1.429, "structure_is_from": "the Materials Project"}, {"formula": "MnSe2", "space_group": "P-3m1", "share_of_atoms": 0.188, "formation_energy_eV_per_atom": -0.675, "structure_is_by_analogy": true}, {"formula": "MnSe", "space_group": "F-43m", "share_of_atoms": 0.125, "formation_energy_eV_per_atom": -0.94, "structure_is_from": "the Materials Project"}], "energy_above_that_mixture_meV_per_atom": 18}, "structure": {"cell": {"a": 6.439, "b": 3.706, "c": 6.652, "beta": 108.83}, "sites": [["Li", "1a", 0, 0, 0], ["Li", "1e", 0.5, 0.5, 0], ["Mn", "1f", 0, 0.5, 0.5], ["Cr", "1g", 0.5, 0, 0.5], ["Se", "2m", 0.2483, 0, 0.7284], ["Se", "2n", 0.2633, 0.5, 0.2739]], "relaxed_in": "r²SCAN", "before_relaxation": {"source": "a calculated one from the Alexandria database", "space_group": "P2/m", "cell": {"a": 6.438, "b": 3.718, "c": 6.663, "beta": 108.87}, "sites": [["Li", "1a", 0, 0, 0], ["Li", "1e", 0.5, 0.5, 0], ["Mn", "1f", 0, 0.5, 0.5], ["Cr", "1g", 0.5, 0, 0.5], ["Se", "2m", 0.2475, 0, 0.7274], ["Se", "2n", 0.2632, 0.5, 0.2745]]}}, "notes_on_the_results": {"notes": ["Through its 6 Se, Li1 shares edges with 6 Li, 4 Mn and 2 Cr, and corners with 6 Cr. Through its 6 Se, Li2 shares edges with 6 Li, 2 Mn and 4 Cr, and corners with 6 Mn. Through its 6 Se, Mn shares edges with 6 Li, 2 Mn and 4 Cr, and corners with 6 Li. Through its 6 Se, Cr shares edges with 6 Li, 4 Mn and 2 Cr, and corners with 6 Li.", "The formation energy is relative to bcc Li, antiferromagnetic δ-Mn (lower in r²SCAN than its usual form), antiferromagnetic bcc Cr and trigonal Se.", "The MnSe₂ in the mixture lies 46 meV per atom below a measured form, which is in space group Pa-3 (COD 1010097).", "The MnSe in the mixture lies 40 meV per atom below its usual form, which is in space group Fm-3m (COD 1541251).", "Its electrons could fill whole bands, but these overlap the next by at least 1.16 eV."]}, "run_times": {"relaxation_and_ground_state": ["The learned potential PET-OMat, first guess at the structure, which DFT may not use (8 atoms): 11 s on 4 vCPUs (Intel Xeon).", "r²SCAN single point, 7 runs (8 atoms, spin-polarised): from 14 s (54 k-points) to 28 s (240 k-points, light settings) on 4 vCPUs (Intel Xeon), summing to 2.9 min.", "r²SCAN single point, 15 runs (spin-polarised): from 9 s (16 atoms, 120 k-points, light settings) to 67 s (32 atoms, 160 k-points) on 16 vCPUs, summing to 4.8 min.", "r²SCAN relaxation, 3 runs (spin-polarised): from 26 s (8 atoms, 250 k-points, 6 steps) to 3.4 min (16 atoms, 320 k-points, 5 steps) on 16 vCPUs (Intel Xeon), summing to 5.5 min.", "r²SCAN single point with band energies, 2 runs (8 atoms, 640 k-points, spin-polarised): 19 s (bands at 10 k-points) and 33 s (bands at 414 k-points) on 16 vCPUs (Intel Xeon).", "Together these used 3.2 vCPU-hours."]}}